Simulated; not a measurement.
{"formula": "MgCd3O4", "space_group": "P-43m", "property": "point defect", "of": {"defect": "In on Cd's site"}, "method": {"name": "r²SCAN supercell at one k-point, searched from several starting structures in PBEsol, corrected for its size, and set against HSE06's band edges", "program": "VASP 6.6.1, with our DFT code for the band edges and the permittivity, and pydefect 0.10.1 for the correction"}, "notes": ["Charges from +1 to −1 were calculated, in a supercell of 64 atoms whose images lie 9.9 Å apart. There, at one mean-value k-point, away from Γ, VASP relaxed ten defect structures with PBEsol, and then, with r²SCAN, the best at each charge that the defect held. A relaxation stops, often at its first step in the second functional, once it is predicted to gain under 4 meV more in the first or 8 meV in the second, and that gain is counted. One that runs out of steps may have up to 50 meV left. The size correction (after Kumagai and Oba) uses a static permittivity of 9.4.", "Only the nearest neighbours are listed, so longer bonds may be left out.", "The remaining notes are on the crystal's structure and ground state.", "The gap of an oxide of Zn, Cd, In or tetravalent Sn in r²SCAN is often half the real one."], "caution": "Some of these results are doubtful; see the notes after them.", "structure": {"cell": {"a": 4.938}, "sites": [["Mg", "1a", 0, 0, 0], ["Cd", "3c", 0, 0.5, 0.5], ["O", "4e", 0.2315, 0.2315, 0.2315]], "relaxed_in": "r²SCAN", "starting_structure": "a calculated one from the Alexandria database"}, "values": {"host_band_gap_eV": 1.83, "stable_charges": [1, 0], "transition_levels": [{"charges": "+1/0", "above_valence_band_eV": 1.8, "below_conduction_band_eV": 0.03, "kind": "shallow donor"}], "formation_energy_with_fermi_level_at_valence_band_top_eV": {"+1": -2.38, "0": -0.58}, "formation_energy_with_fermi_level_in_mid_gap_eV": -1.46, "growth_for_these_energies": {"favours_the_defect": "most", "chemical_potentials_from_elements_at_0_K_eV": {"In": -0.92, "Cd": 0.0}, "in_equilibrium_with": ["the phases into which the crystal would decompose, in its place", "elemental Cd", "solid CdO from the Materials Project", "solid CdIn₂O₄ from the Materials Project"]}}, "ground_state": {"method": "r²SCAN", "program": "our DFT code", "energy_above_hull_meV_per_atom": 110, "magnetic_order": "none"}, "notes_on_the_results": {"notes": ["Its formation energy is below zero at every Fermi level, so either the crystal takes up this defect in bulk, or a competing phase that would limit it isn't listed.", "Aligned by the mean electrostatic potential, HSE06's valence-band top lies 0.70 eV below r²SCAN's, and its conduction-band bottom 0.27 eV above r²SCAN's, whose gap is 0.85 eV with the supercell's settings. Unless it is said below, a deep level stays put while those edges move, so its depth changes by that edge's shift.", "The level (+1/0) is shallow: no deeper state of its electron was found by a search that began in PBEsol, and a hydrogen-like model with a calculated band mass of 0.19 free-electron masses binds it by roughly 0.029 eV.", "At a charge of +1, it has 4 O at 2.06 Å, where Cd had 4 O at 2.20 Å.", "These energies put the crystal 110 meV per atom above its competing phases of other formulas, so it is taken as level with them, which narrows the chemical potentials' range or fixes them.", "At a charge of −1 the extra electrons spread widely from each of the search's usual starting structures that settled in PBEsol, whose conduction band lies too low. So four distorted starting structures were relaxed again at a k-point where that band lies 1.30 eV higher. None gave a settled structure with those electrons localised in the gap. A DX centre isn't ruled out.", "O₂ is taken as no richer than at 1000 K and 1 bar, and all else is at 0 K. No growth is in equilibrium with so unstable a crystal. Its own atoms' chemical potentials are on average 0.11 eV higher than those that are used, and one element's may be many times that, which would shift the formation energies, but not the levels.", "The remaining notes are on the crystal's structure and ground state.", "Another structure of this formula, one built by analogy with a form of CaCd₃O₄, in space group Cmmm, lies 49 meV per atom below the crystal."], "on_the_method": {"known_error": "Twenty donors' levels were 0.15 eV from measured ones on average, but the seven deeper than 0.1 eV were 0.4 off and the worst 1.4; formation energies were 0.5 eV off for Schottky and Frenkel pairs, nearly all in halides, and a like calculation of neutral oxygen vacancies was 0.8 eV off."}}, "run_times": {"this_property": ["Our DFT code, r²SCAN single point (8 atoms, 5×5×5 k-mesh): 4 s on 4 vCPUs (AMD EPYC 9R45).", "Our DFT code, HSE06 single point (8 atoms, 128 k-points): 15 s on 16 vCPUs (AMD EPYC).", "Our DFT code, HSE06 single point with band energies (8 atoms, 128 k-points, bands at 1 k-point): 24 s on 16 vCPUs (AMD EPYC).", "Our DFT code, r²SCAN single point with band energies (8 atoms, 256 k-points, bands at 4 k-points): 8 s on 4 vCPUs (AMD EPYC).", "Our DFT code, r²SCAN DFPT Γ-point phonons, permittivity and Born charges with their ground state (8 atoms, 256 k-points, further k-points of its own for the field's response): 47 s on 16 vCPUs (AMD EPYC).", "pydefect, finite-size charge corrections, 9 runs: 2 to 3 s each on 4 vCPUs, summing to 19 s.", "Its runs, timed or not, include those on the perfect crystal, and any on an element, but not those behind its hull of competing phases."]}}